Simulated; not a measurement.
{"formula": "CsAuF6", "space_group": "R-3", "property": "Mössbauer parameters", "of": {"nucleus": "197Au"}, "method": {"name": "r²SCAN", "program": "dft", "known_error": "Those of linear gold(I) were 11 to 38% too small, and those of square-planar gold(III) up to 1.9 mm/s off, most of all where the measured one is near zero."}, "notes": ["Spin–orbit coupling is left out, which can move the gradients at and beside Au. In our tests it moved some heavy elements' by next to nothing, and Bi's in Bi₂Se₃ by over half.", "The remaining notes are on the crystal's structure and ground state.", "In our tests on compounds of Rh, Ir, Pd, Pt or Au with oxygen or a halogen, the gap in r²SCAN was typically 30 to 50% narrower than HSE06's, which may itself be too wide.", "With spin–orbit coupling a gap in r²SCAN is usually too narrow, so it needn't be nearer the real one than the gap without."], "structure": {"cell": {"a": 7.864, "c": 7.968}, "sites": [["Cs", "3a", 0, 0, 0], ["Au", "3b", 0, 0, 0.5], ["F", "18f", 0.0496, 0.2165, 0.6411]], "relaxed_in": "r²SCAN", "starting_structure": "a calculated one from the Materials Cloud three-dimensional crystals database, as copied in the data set Massive Atomic Diversity"}, "values": {"sites": {"Au": {"isomer_shift_mm_per_s": null, "quadrupole_splitting_mm_per_s": 0.05, "Vzz_1e21_V_per_m2": 0.49, "asymmetry": 0, "Vzz_axis": "along c"}}}, "ground_state": {"method": "r²SCAN", "program": "dft", "energy_above_hull_meV_per_atom": 0, "magnetic_order": "none"}, "notes_on_the_results": {"notes": ["The parameters are for atoms at rest. Velocities are for the γ ray of 77.3 keV. The splitting has the sign of eQVzz, for the ground level's tabulated quadrupole moment Q of +547 mb (Stone, IAEA, INDC(NDS)-0833, 2021).", "At Au the isomer shift comes out as +0.65 mm/s.", "By Löwdin's projections in the DFT code, Au's d orbitals hold 8.23 electrons, and dxy + dx²−y² − (dxz + dyz)/2 − dz² is +0.02, with z along the axis of Vzz. These counts move charge from anions to cations, so they compare only between sites with like neighbours, and to about 0.03 electron. A positive imbalance makes Vzz more positive, but uneven p orbitals, which aren't counted, often outweigh it.", "The isomer shift is against a source in Pt, from the density at the nucleus by a straight line that is fitted to the measured shifts of 12 sites. It misses those by nearly a fifth of their range, so the shift isn't given as a value."]}, "run_times": {"this_property": ["r²SCAN single point with electric field gradients (8 atoms, 275 k-points): 12 s on 4 vCPUs (Intel Xeon).", "r²SCAN single point (8 atoms, 275 k-points): 10 s on 4 vCPUs (AMD EPYC).", "Together these used 88 vCPU-seconds."]}}